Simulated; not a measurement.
{"material": "amorphous Nb₆₉Ti₃₁ oxide", "nominal_atomic_percent": {"Nb": 20.63, "O": 70.1, "Ti": 9.27}, "how_its_cells_were_made": "The learned potential PET-MAD-S 1.6 cooled 6 melts of about 97 atoms (starting temperature 3300 to 3800 K) at 73 to 84 K/ps, with its pressure corrected to DFT's, to 45% of their starting temperature, and then to 300 K in a few ps. VASP, in r²SCAN+rVV10 without spin, then relaxed each glass's atoms and volume at 0 K. Springs kept the hot anions from pairing. So fast a quench leaves more disorder than a real glass has, and the composition may really crystallise or unmix.", "cell": "Number 5 of 6. One cell's values scatter about the glass's.", "atoms_in_the_cell": {"Nb": 20, "O": 68, "Ti": 9}, "structure": {"method": "A learned potential's quench, last relaxed in r²SCAN+rVV10 by our DFT code.", "cubic_cell_side_angstrom": 11.015, "positions_angstrom": {"Nb": [[1.74, 6.1, 10.19], [7.28, 4.9, 9.17], [6.36, 0.61, 1.59], [0.44, 3.8, 4.92], [6.89, 8.13, 0.14], [7.15, 6.02, 3.06], [5.4, 9.36, 8.35], [9.08, 1.84, 9.9], [1.64, 2.51, 8.6], [1.72, 6.52, 7.13], [4.3, 7.58, 2.78], [4.41, 2.64, 6.61], [8.16, 2.54, 3.56], [10.18, 9.83, 5.62], [10.61, 8.48, 0.12], [5.15, 6.14, 6.21], [5.82, 1.89, 9.41], [5.23, 3.56, 1.17], [2.49, 10.13, 7.03], [10.06, 7.04, 3.43]], "O": [[6.14, 7.59, 1.91], [5.95, 1.62, 7.32], [5.43, 0.04, 9.31], [4.18, 8.86, 4.07], [6.37, 2.66, 2.33], [7.53, 2.88, 8.82], [3.58, 8.44, 1.35], [0.96, 1.98, 5.25], [1.42, 4.4, 9.34], [4.34, 10.24, 6.64], [9.95, 8.83, 9.44], [6.55, 9.99, 0.77], [3.02, 6.27, 3.05], [2.64, 10.65, 0.08], [10.75, 8.14, 4.75], [9.76, 2.91, 4.46], [5.69, 5.18, 1.99], [6.93, 10.16, 7.41], [8.66, 8.36, 0.61], [9.11, 3.27, 1.9], [9.07, 0.37, 8.74], [1.85, 8.27, 6.65], [5.96, 3.9, 10.43], [2.9, 5.69, 0.49], [9.17, 8.74, 6.86], [0.3, 6.48, 8.34], [10.48, 1.49, 0.01], [10.94, 7.61, 1.9], [10.74, 2.83, 8.48], [1.55, 8.07, 10.52], [0.67, 4.42, 1.49], [5.19, 4.15, 5.93], [7.22, 8.73, 9.27], [5.01, 8.47, 10.17], [5.68, 6.54, 4.43], [0.46, 10.39, 6.72], [7.16, 6.29, 10.46], [9.3, 4.0, 10.37], [3.28, 9.37, 8.67], [2.15, 0.77, 7.91], [7.16, 2.12, 5.05], [1.93, 4.01, 3.89], [8.77, 5.91, 1.91], [6.27, 10.54, 4.87], [8.89, 5.26, 8.18], [10.63, 5.37, 3.9], [3.35, 6.03, 6.07], [1.52, 1.15, 2.29], [10.77, 6.03, 10.64], [4.93, 0.2, 2.76], [5.14, 1.65, 0.34], [7.56, 4.47, 3.86], [0.66, 4.96, 6.36], [7.59, 1.38, 10.89], [10.79, 10.7, 3.96], [3.46, 3.41, 1.72], [8.85, 0.16, 5.83], [4.25, 2.64, 8.79], [1.91, 2.0, 10.35], [8.24, 7.39, 3.91], [7.92, 0.79, 2.69], [6.11, 5.41, 7.89], [4.19, 1.54, 5.16], [2.86, 6.5, 8.67], [2.5, 10.61, 4.98], [0.12, 10.12, 0.64], [2.64, 3.26, 7.09], [5.33, 7.77, 7.17]], "Ti": [[2.3, 4.73, 2.2], [8.62, 9.59, 8.33], [4.52, 10.71, 4.5], [1.26, 0.64, 4.06], [9.88, 4.6, 1.1], [10.44, 4.82, 8.99], [7.09, 0.55, 6.07], [1.19, 0.75, 0.58], [3.19, 9.08, 10.62]]}}, "density": {"method": "The volume that VASP's r²SCAN+rVV10 gave after the learned potential's quench.", "known_error": "It was 4% from the measured density (root mean square) in 45 oxide glasses and dense films.", "g_per_cm3": 4.2}, "thermal_conductivity": {"method": "Calculated by the harmonic theory of Allen and Feldman, in r²SCAN+rVV10 without spin, by our plane-wave PAW DFT code. That relaxed the cell's atoms again at its volume, to 0.003 eV/Å, and found its force constants by perturbation theory, at 500 eV and Γ. They were interpolated to 4×4×4 wavevectors, with the long-ranged forces of the Born charges. A mode's diffusivity sums its couplings to the others by the heat flux, and we gave that sum's delta function a Gaussian's standard deviation of 1.1 meV, which is four spacings of the lower half of the modes. The modes have Bose–Einstein statistics, and the structure is frozen at every temperature. Anharmonicity, the long free paths of sound waves, any electrons' heat and a film's interfaces are left out.", "known_error": "It usually reads low, and it failed its check on films. For about 55 bulk oxide glasses at room temperature, it gave a median 0.8 of the measured value, and 0.65 to 1.1 for eight in ten. About a quarter of those were measured as diffusivities, which we multiplied by our own heat capacities. For 19 oxide and nitride films the median was 0.8 too, but that range was 0.5 to 1.6, and it predicted the changes between one laboratory's films no better than assuming none. In–Zn and In–Ga–Zn oxides read 0.45 to 0.75, and no oxide of Hf or Zr could be checked. Other temperatures are nearly unchecked, and the cold values can be much lower still, as Si₃N₄'s was at 100 K.", "cautions": ["Some of these results are doubtful; see the notes after them."], "at_300_k_w_per_m_k": 0.882, "along_x_y_and_z_at_300_k_w_per_m_k": [0.848, 0.989, 0.809], "by_temperature_w_per_m_k": {"100 K": 0.441, "150 K": 0.614, "200 K": 0.734, "250 K": 0.82, "300 K": 0.882, "400 K": 0.962, "500 K": 1.01, "600 K": 1.04}, "notes_on_the_results": {"cautions": ["In this cell, some interpolated modes away from Γ are imaginary, and are left out."]}}, "dielectric_response": {"method": "Perturbation theory in r²SCAN+rVV10 by our DFT code, on a shifted 2×2×2 mesh, with the ions' part from the harmonic modes at Γ. One soft mode can dominate that part in a cell.", "known_error": "These weren't themselves checked against measurements. In 356 oxide cells both constants were a median 2% above those of a method in VASP, whose static constant erred by about 25% against measured oxides. That one was 1.6 to 1.8 times too high for five of nine films with much La or Zr, and only 0.4 to 0.6 of the four highest measured constants, those of Nb₂O₅, SrTa₂O₆, LaLuO₃ and a bismuth borate.", "electronic_dielectric_constant": 4.84, "static_dielectric_constant": 27.8, "mean_born_charges_e": {"Nb": 6.47, "O": -2.63, "Ti": 5.47}}, "run_times": ["r²SCAN+rVV10 relaxation, perturbation theory with a field and Allen–Feldman sums in our DFT code (97 atoms): 507 s on 16 vCPUs (AMD EPYC)."]}